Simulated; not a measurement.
{"formula": "IrS2", "space_group": "Pnma", "property": "an insulator's gap by GW with its levels iterated, and r²SCAN's screening held", "method": {"name": "evGW₀, starting from the crystal as relaxed in r²SCAN", "program": "VASP 6.6.1; our DFT code", "as_run": ["evGW₀, by VASP on top of our DFT code's G₀W₀, on the structure that r²SCAN relaxed in our DFT code, without spin–orbit coupling or phonons. The levels in G are iterated, while the orbitals and the screening stay r²SCAN's."], "by_quantity": ["band gap, least direct gap: evGW₀"], "in_general": "The quasiparticle levels are put back into the Green's function until they reproduce themselves, while the orbitals and the screening stay r²SCAN's. That suits s and p semiconductors, and fails where r²SCAN's bands are poor. Spin–orbit coupling and phonons are left out. On nine simple solids it missed measured gaps, with phonons' effect removed, by 0.1 eV on average and 0.4 at worst. Those tests extrapolated the basis, where this calculation takes our DFT code's correction for it, and their errors needn't hold where compact d or f levels form a band edge. Our DFT code calculates the first step and VASP the further cycles. Our own scripts extrapolate the first step in k-points, apply our DFT code's correction for the incomplete basis, add the cycles' change, and interpolate onto denser bands."}, "notes": ["evGW₀, by VASP on top of our DFT code's G₀W₀, on the structure that r²SCAN relaxed in our DFT code, without spin–orbit coupling or phonons. The levels in G are iterated, while the orbitals and the screening stay r²SCAN's."], "caution": "Some of these results are doubtful; see the notes after them.", "values": {"band_gap_by_evGW₀_in_eV": 1.06, "least_direct_gap_by_evGW₀_in_eV": 1.13}, "structure": {"cell": {"a": 19.947, "b": 3.58, "c": 5.655}, "sites": [["Ir", "4c", 0.0773, 0.25, 0.0733], ["Ir", "4c", 0.3039, 0.25, 0.0588], ["S", "4c", 0.1236, 0.25, 0.4531], ["S", "4c", 0.2633, 0.25, 0.6793], ["S", "4c", 0.3591, 0.25, 0.4366], ["S", "4c", 0.4914, 0.25, 0.7232]], "relaxed_in": "r²SCAN", "starting_structure": "a measured one from the Crystallography Open Database"}, "notes_on_the_results": {"notes": ["Band gap by evGW₀: 1.06 eV, indirect, from a point near k = (0, 0.14, 0.17) to Γ. The least direct gap is 1.13 eV, at Γ. Here k is in the reciprocal axes of the conventional cell.", "Between the two edge states r²SCAN gives a gap of 0.65 eV, one step of GW from it gives 1.01 and evGW₀ gives 1.06.", "One step keeps only the share Z of the correction, 0.75 at the top and 0.76 at the bottom.", "Convergence: the first step is our DFT code's, extrapolated in its k-mesh, and with that program's own correction for its incomplete basis, which VASP's cycles lack. What the cycles add to it is VASP's, on 6 k-points with the screening cut off at 100 eV. The numerical error is about ±0.26 eV, its largest part from the first step. That error's share from the basis isn't measured for this crystal, but is taken as 40% of G₀W₀'s correction for it, and at least 0.25 eV, with more for the cycles.", "The compact d levels of Ir converge very slowly with the basis in GW, so where they form a band edge, the gap rests on our DFT code's correction for that basis, and may be off by a few tenths of an eV. But its accuracy isn't established for Ir, where the error may be larger. Spin–orbit coupling on Ir can narrow the gap by tenths of an eV or more where its p or d states form a band edge, above all a degenerate one."], "on_the_method": {"caveats": ["The compact d levels of Ir converge very slowly with the basis in GW, so where they form a band edge, the gap rests on our DFT code's correction for that basis, and may be off by a few tenths of an eV. But its accuracy isn't established for Ir, where the error may be larger.", "The numerical error is about ±0.26 eV, its largest part from the first step. That error's share from the basis isn't measured for this crystal, but is taken as 40% of G₀W₀'s correction for it, and at least 0.25 eV, with more for the cycles."], "uncertainty_of_the_calculation": {"band gap": "0.26 eV"}}}, "run_times": {"this_calculation": ["Our DFT code, G₀W₀@r²SCAN quasiparticle energies with their ground state (24 atoms, 18 k-points, 1,033 bands, 100 eV screening cutoff): 20 min on 16 vCPUs (AMD EPYC).", "Our DFT code, G₀W₀@r²SCAN quasiparticle energies with their ground state (24 atoms, 30 k-points, 1,033 bands, 100 eV screening cutoff): 21 min on 60 vCPUs (AMD EPYC).", "Our DFT code, G₀W₀@r²SCAN quasiparticle energies without the basis correction, with their ground state (24 atoms, 30 k-points, 1,033 bands, 100 eV screening cutoff): 4.0 min on 16 vCPUs (Intel Xeon).", "Our DFT code, G₀W₀@r²SCAN quasiparticle energies with the basis correction, with their ground state (24 atoms, 30 k-points, 645 bands, 100 eV screening cutoff): 3.2 min on 16 vCPUs (Intel Xeon).", "Our DFT code, r²SCAN single point with band energies (24 atoms, 56 k-points, bands at 13 k-points): 9 s on 16 vCPUs (AMD EPYC)."]}}